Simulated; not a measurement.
{"material": "amorphous SiO₂/largely crystalline HfO₂ with an oxide layer of B, at 10.9×10¹⁴ cations/cm²", "family": "thinner and thicker dipole layers between amorphous silica and largely crystalline hafnia", "design": {"dopant": "B", "codopant": null, "share": 50, "cations": 12}, "added_cations_1e14_per_cm2": {"B": 10.88}, "method": "Learned potentials made this structure. NEP89 quenched the two films, and PET-MAD relaxed them, and then, with every mass set to 25 u, melted the middle of the stack at 5000 K, held it at 3200 K for 4.5 ps, cooled it to 1400 K in 9 ps and then to 100 K, and relaxed it. r²SCAN at 500 eV (PAW, Γ point, dipole correction) then relaxed it for up to 12 steps, towards 0.12 eV/Å. Atoms tagged 0 stayed where the potentials put them, and those tagged 2 moved as one body. The undoped stacks' and crystalline oxides' values were calculated beforehand in the DFT code, with the same PAW files. A threshold shift is the vacuum step of a blank, which is the same stack with a layer of HfO₂, less this stack's. The blank's layer has as many cations as this one. What HSE06 adds to the blank is taken from a blank with eight. No cell was tested for whether bonds still join the silica to the hafnia.", "check_against_measurements": "At this dose the method failed its check. With La, Al and Y, mean shifts from the blank were 0.37 V off, where predicting no shift gives 0.29, though the three came out in the measured order. From the stack with no layer, which wasn't the check's zero, they were 0.20 V off. The measured values were interpolated or scaled from other doses, and the other elements and quantities are unchecked at this one. No measured shift was compared for B.", "limits": "There is no silicon channel, gate metal or fixed charge, and the layer was put at the interface by hand. The potentials have no explicit long-range electrostatics. PET-MAD's energies favour large dipoles more than r²SCAN's do, so it probably exaggerates differences between layers. The slab's free faces can set its gap. The melt's height is fixed by an assumed volume for each oxide, which the added thickness mostly repeats.", "note": "This is one small glass. Its step scatters from glass to glass by 0.6 to 1.2 V, depending on the layer, so only the mean of many is a prediction. A state's shares are as the DFT code divides it among the atoms, and another division would give other shares.", "zero_of_the_shifts": "The blank only adds HfO₂ to HfO₂, which should shift nothing, yet its vacuum step lies 0.41 ± 0.05 V from that of the stack with no layer, for an unknown cause. So the zero of these shifts is unsure by about that much, and those from the blank were mostly more negative than the measured ones. This layer's mean shift is negative from the blank and positive from the stack with no layer, so the calculation doesn't show which way it moves a threshold.", "threshold_shift_of_all_cells_V": {"mean": -0.184, "standard_error": 0.105, "cells": 127, "mean_from_the_stack_with_no_layer": 0.22}, "r2SCAN": {"vacuum_step_hafnia_less_silica_eV": -1.428, "slab_gap_eV": 4.402, "highest_filled_state_shares": {"O": 0.95, "Si": 0.01, "Hf": 0.02, "B": 0.03}, "lowest_empty_state_shares": {"O": 0.4, "Si": 0.0, "Hf": 0.6, "B": 0.0}, "threshold_shift_V": -0.45, "largest_force_left_eV_per_angstrom": 0.23, "dopants": {"B": {"effective_coordination_number": 3.09, "oxygen_bond_angstrom": 1.386, "share_of_its_oxygens_on_Si": 0.38, "share_of_its_oxygens_on_Hf": 0.56}}, "Si_O_Si_bridges": 42, "oxygens_on_one_Si": 12, "O_O_bonds": 0}, "structure_from_the_learned_potentials": {"cell_angstrom": [10.5, 10.5, 30.0], "elements": "O O O O O O Si O O O O Si O Si O O O O O O Si Si O O O Si O O Si Si O O Si O O O Si Si O O O Si O Si O Si O O O O O Si Si Si O O Si Si O Si O Si O Si O O O Si O O O Si O O O Hf O O O Hf Hf Hf O O O Hf Hf O O O O O O O O O O O Hf O O Hf O Hf O Hf O O Hf Hf O O Hf O O Hf Hf Hf O O O O O Hf Hf Hf O O O O O O Hf O O O Hf Hf O O Hf Hf O O O O O O O B O B O O O O B B O O O B B B B B B O O O B O O B", "tags": "100011010110110101000100011010111101001101001011100110001101101100100010121122221211212212122221111112212112212121122112222121111212211211122212111111111111111111111111111111", "positions_angstrom": [[9.563, 7.671, 12.782], [0.661, 9.747, 8.264], [6.392, 0.08, 5.999], [7.056, 6.276, 7.888], [9.341, 1.206, 11.986], [6.611, 4.233, 9.618], [3.548, 4.322, 8.51], [0.908, 10.459, 13.102], [1.014, 5.761, 5.641], [1.87, 8.817, 10.412], [2.954, 6.422, 14.641], [2.032, 4.522, 5.94], [4.523, 6.424, 11.743], [7.418, 8.944, 9.814], [0.21, 8.219, 6.146], [8.694, 1.979, 9.52], [8.786, 9.761, 6.988], [3.694, 5.451, 9.605], [6.623, 9.384, 8.413], [3.448, 2.837, 9.158], [7.683, 5.137, 8.819], [6.115, 6.758, 11.902], [4.848, 4.446, 7.541], [6.923, 8.059, 6.063], [3.56, 4.6, 5.288], [9.769, 6.887, 9.423], [4.514, 4.728, 15.135], [0.083, 6.417, 8.052], [1.608, 10.151, 9.55], [8.781, 2.547, 8.013], [6.019, 8.687, 15.642], [0.359, 5.324, 12.942], [1.832, 7.332, 15.334], [1.804, 7.511, 12.384], [0.452, 0.403, 5.885], [0.948, 2.626, 12.568], [10.4, 6.648, 6.442], [6.131, 1.59, 6.566], [0.287, 6.743, 10.63], [7.913, 9.147, 13.707], [1.228, 3.154, 5.491], [1.477, 4.131, 12.815], [7.602, 1.926, 7.125], [0.953, 1.858, 6.452], [8.893, 8.288, 9.42], [5.069, 4.354, 5.934], [8.683, 5.775, 9.866], [6.632, 7.834, 10.763], [7.122, 2.487, 11.532], [2.431, 1.623, 7.061], [10.278, 2.245, 7.506], [0.45, 1.139, 12.077], [8.147, 1.356, 10.91], [3.51, 1.493, 8.253], [5.62, 2.829, 5.614], [5.017, 1.381, 7.719], [6.365, 8.81, 14.063], [6.432, 3.916, 11.2], [8.871, 6.285, 5.956], [3.85, 5.077, 11.161], [0.982, 0.763, 10.574], [7.275, 6.494, 6.297], [6.903, 5.314, 11.931], [0.326, 6.81, 12.23], [2.263, 4.556, 7.552], [8.531, 4.134, 7.881], [7.549, 10.36, 10.632], [10.399, 9.663, 6.818], [6.222, 5.468, 5.542], [3.064, 0.186, 9.062], [2.381, 4.634, 11.588], [7.186, 9.444, 6.878], [3.944, 4.564, 17.416], [4.018, 10.285, 24.7], [3.954, 1.307, 21.062], [9.471, 7.606, 16.917], [9.254, 2.639, 22.698], [7.514, 7.845, 24.654], [7.52, 10.288, 24.703], [5.765, 3.886, 24.282], [6.035, 2.677, 20.504], [7.516, 1.228, 23.178], [7.119, 9.321, 17.578], [9.422, 5.37, 16.901], [4.015, 2.592, 24.65], [2.916, 10.368, 16.483], [4.02, 6.473, 23.177], [9.267, 0.109, 22.889], [8.528, 6.86, 18.614], [4.014, 5.036, 24.708], [0.194, 9.315, 20.632], [2.26, 2.632, 22.697], [0.52, 5.032, 24.712], [9.262, 7.886, 22.697], [5.769, 0.11, 22.885], [7.483, 7.034, 21.066], [7.127, 4.103, 19.764], [0.546, 7.971, 18.108], [2.408, 2.619, 20.568], [5.44, 6.436, 19.064], [0.523, 6.746, 20.998], [5.769, 9.138, 24.275], [5.763, 2.636, 22.694], [3.725, 5.481, 19.396], [7.515, 5.037, 24.712], [9.301, 7.664, 20.395], [5.595, 1.528, 19.014], [0.51, 2.59, 24.653], [9.264, 3.887, 24.287], [5.57, 7.694, 20.589], [5.768, 5.357, 22.893], [6.061, 9.462, 19.67], [7.517, 6.476, 23.182], [3.837, 9.095, 20.647], [8.416, 9.441, 19.568], [2.271, 9.134, 24.275], [0.521, 6.47, 23.18], [9.454, 0.617, 20.416], [2.013, 4.115, 19.233], [2.276, 7.882, 22.69], [7.509, 2.594, 24.655], [4.024, 7.843, 24.648], [9.268, 5.36, 22.9], [1.956, 8.255, 20.649], [4.017, 1.224, 23.175], [2.445, 3.166, 17.405], [9.591, 9.569, 16.479], [7.629, 1.333, 21.047], [0.663, 1.534, 21.025], [0.525, 7.841, 24.647], [3.404, 9.251, 12.149], [2.268, 5.354, 22.89], [9.268, 9.139, 24.28], [3.164, 1.76, 16.236], [2.39, 9.581, 18.381], [0.518, 10.281, 24.706], [7.717, 4.826, 18.044], [4.218, 0.144, 19.371], [4.236, 3.823, 20.465], [2.265, 0.106, 22.886], [0.516, 1.222, 23.18], [2.266, 3.886, 24.283], [0.667, 6.378, 15.947], [5.77, 7.885, 22.69], [2.576, 7.213, 18.937], [2.978, 9.908, 14.405], [6.158, 7.363, 13.391], [6.227, 4.92, 16.772], [9.537, 1.425, 18.689], [3.302, 5.091, 14.62], [2.516, 8.102, 16.603], [2.339, 8.524, 11.654], [4.806, 9.96, 17.245], [2.705, 1.616, 18.803], [1.034, 8.466, 14.517], [8.778, 7.388, 15.044], [1.959, 8.16, 17.995], [0.165, 5.141, 16.447], [2.484, 4.134, 14.106], [5.218, 9.847, 13.529], [8.359, 3.053, 17.447], [8.793, 8.048, 13.875], [9.172, 1.992, 17.49], [5.962, 9.344, 16.818], [1.349, 9.846, 14.282], [7.206, 9.467, 18.93], [10.208, 0.183, 16.151], [4.839, 3.825, 11.49], [3.871, 6.582, 21.11], [0.912, 4.036, 16.522], [4.956, 4.761, 16.425], [1.018, 0.108, 15.534], [9.762, 1.457, 16.355], [3.873, 9.652, 13.347]]}, "structure_after_r2SCAN": {"cell_angstrom": [10.5, 10.5, 30.0], "elements": "O O O O O O Si O O O O Si O Si O O O O O O Si Si O O O Si O O Si Si O O Si O O O Si Si O O O Si O Si O Si O O O O O Si Si Si O O Si Si O Si O Si O Si O O O Si O O O Si O O O Hf O O O Hf Hf Hf O O O Hf Hf O O O O O O O O O O O Hf O O Hf O Hf O Hf O O Hf Hf O O Hf O O Hf Hf Hf O O O O O Hf Hf Hf O O O O O O Hf O O O Hf Hf O O Hf Hf O O O O O O O B O B O O O O B B O O O B B B B B B O O O B O O B", "tags": "100011010110110101000100011010111101001101001011100110001101101100100010121122221211212212122221111112212112212121122112222121111212211211122212111111111111111111111111111111", "positions_angstrom": [[9.725, 7.846, 12.803], [0.661, 9.747, 8.264], [6.392, 0.08, 5.999], [7.056, 6.276, 7.888], [9.388, 1.339, 11.98], [6.61, 4.263, 9.641], [3.548, 4.322, 8.51], [0.989, 10.688, 13.1], [1.014, 5.761, 5.641], [1.847, 8.924, 10.48], [2.984, 6.634, 14.791], [2.032, 4.522, 5.94], [4.605, 6.493, 11.745], [7.453, 8.974, 9.808], [0.21, 8.219, 6.146], [8.7, 2.013, 9.523], [8.786, 9.761, 6.988], [3.72, 5.456, 9.604], [6.623, 9.384, 8.413], [3.448, 2.837, 9.158], [7.683, 5.137, 8.819], [6.196, 6.811, 11.927], [4.848, 4.446, 7.541], [6.923, 8.059, 6.063], [3.56, 4.6, 5.288], [9.784, 6.891, 9.433], [4.496, 4.932, 15.374], [0.083, 6.417, 8.052], [1.59, 10.212, 9.554], [8.781, 2.547, 8.013], [6.414, 8.862, 15.623], [0.407, 5.452, 12.998], [2.017, 7.713, 15.474], [1.897, 7.588, 12.408], [0.452, 0.403, 5.885], [1.006, 2.791, 12.564], [10.4, 6.648, 6.442], [6.131, 1.59, 6.566], [0.306, 6.782, 10.647], [8.027, 9.324, 13.549], [1.228, 3.154, 5.491], [1.544, 4.285, 12.875], [7.602, 1.926, 7.125], [0.953, 1.858, 6.452], [8.912, 8.296, 9.406], [5.069, 4.354, 5.934], [8.699, 5.775, 9.86], [6.691, 7.875, 10.774], [7.124, 2.508, 11.542], [2.431, 1.623, 7.061], [10.278, 2.245, 7.506], [0.502, 1.31, 12.048], [8.174, 1.399, 10.918], [3.51, 1.493, 8.253], [5.62, 2.829, 5.614], [5.017, 1.381, 7.719], [6.528, 8.931, 14.007], [6.456, 3.953, 11.226], [8.871, 6.285, 5.956], [3.907, 5.155, 11.172], [0.992, 0.885, 10.536], [7.275, 6.494, 6.297], [6.951, 5.347, 11.959], [0.417, 6.913, 12.244], [2.263, 4.556, 7.552], [8.531, 4.134, 7.881], [7.613, 10.392, 10.624], [10.399, 9.663, 6.818], [6.222, 5.468, 5.542], [3.064, 0.186, 9.062], [2.439, 4.782, 11.646], [7.186, 9.444, 6.878], [3.965, 5.009, 17.661], [3.946, 10.934, 24.905], [3.893, 1.951, 21.272], [9.59, 8.254, 17.004], [9.183, 3.287, 22.904], [7.442, 8.494, 24.86], [7.448, 10.937, 24.908], [5.694, 4.535, 24.488], [6.008, 3.287, 20.667], [7.445, 1.876, 23.383], [7.281, 9.618, 17.65], [9.479, 5.93, 17.0], [3.944, 3.241, 24.855], [3.271, 10.82, 16.375], [3.949, 7.121, 23.382], [9.196, 0.757, 23.094], [8.72, 7.392, 18.803], [3.943, 5.684, 24.913], [0.162, 9.879, 20.758], [2.189, 3.281, 22.902], [0.449, 5.681, 24.918], [9.19, 8.535, 22.902], [5.698, 0.758, 23.09], [7.386, 7.646, 21.253], [7.18, 4.605, 19.838], [0.727, 8.784, 17.999], [2.326, 3.276, 20.799], [5.387, 7.053, 19.27], [0.468, 7.333, 21.199], [5.698, 9.786, 24.48], [5.691, 3.284, 22.9], [3.696, 6.077, 19.555], [7.444, 5.686, 24.917], [9.207, 8.217, 20.583], [5.507, 2.147, 19.182], [0.439, 3.239, 24.858], [9.192, 4.536, 24.492], [5.479, 8.339, 20.754], [5.697, 6.005, 23.098], [5.939, 9.983, 19.584], [7.445, 7.124, 23.388], [3.753, 9.745, 20.822], [8.295, 9.974, 19.773], [2.199, 9.783, 24.48], [0.449, 7.118, 23.385], [9.399, 1.162, 20.621], [1.977, 4.726, 19.417], [2.205, 8.53, 22.896], [7.438, 3.243, 24.86], [3.952, 8.492, 24.853], [9.197, 6.009, 23.105], [1.907, 8.791, 20.843], [3.945, 1.872, 23.38], [2.414, 3.628, 17.639], [9.655, 10.19, 16.38], [7.564, 1.934, 21.237], [0.555, 2.163, 21.238], [0.454, 8.489, 24.852], [3.487, 9.335, 12.154], [2.197, 6.003, 23.095], [9.196, 9.788, 24.485], [3.287, 2.226, 16.576], [2.732, 10.2, 18.269], [0.447, 10.93, 24.911], [7.842, 5.26, 18.11], [4.102, 0.811, 19.57], [4.215, 4.454, 20.653], [2.194, 0.755, 23.092], [0.444, 1.871, 23.385], [2.195, 4.535, 24.488], [0.797, 6.914, 16.18], [5.698, 8.534, 22.896], [2.565, 7.86, 19.077], [3.146, 10.341, 14.296], [6.293, 7.447, 13.407], [6.247, 5.3, 16.968], [9.536, 1.844, 18.852], [3.322, 5.301, 14.766], [2.79, 8.522, 16.672], [2.397, 8.627, 11.687], [5.179, 10.474, 16.842], [2.548, 2.198, 19.122], [1.298, 8.815, 14.565], [9.055, 7.87, 15.117], [2.142, 8.789, 18.016], [0.242, 5.696, 16.606], [2.548, 4.343, 14.172], [5.349, 9.93, 13.493], [8.596, 3.529, 17.528], [8.988, 8.339, 13.862], [9.41, 2.461, 17.644], [6.252, 9.675, 16.693], [1.533, 10.196, 14.292], [7.166, 9.923, 18.984], [10.488, 0.697, 16.2], [4.863, 3.883, 11.523], [3.771, 7.221, 21.283], [0.991, 4.587, 16.688], [4.961, 5.102, 16.651], [1.251, 0.516, 15.528], [10.245, 1.988, 16.626], [3.995, 9.845, 13.294]]}, "run_times": ["melt and quench of 2 cells with the learned potential PET-MAD, 64 runs (174 atoms): 2,327 to 4,877 s each on 4 vCPUs (AMD EPYC, Intel Xeon).", "r²SCAN relaxation, 128 runs (174 atoms): 106 to 581 s each on 16 vCPUs (AMD EPYC, Intel Xeon).", "HSE06 single point, 4 runs (174 atoms): 406 to 969 s each on 16 vCPUs (AMD EPYC, Intel Xeon)."]}